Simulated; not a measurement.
{"formula": "MnPtCuGa", "space_group": "F-43m", "property": "orbital make-up of the electronic states", "method": {"name": "r²SCAN, with Löwdin's projections of the states", "program": "our DFT code", "known_error": "In our tests on 61 crystals, our DFT code and VASP agreed within 0.05 eV on a centre and 1 point on a share nine times in ten, but another choice of orbitals often changes a share by 10 to 60% of itself, and typically moves a centre by 0.1 eV, or by 0.3 for an early metal's d and 0.7 for a metal's p."}, "notes": ["Our DFT code projects the states on free atoms' orbitals, made orthogonal by Löwdin's method, and our own script averages over energy, so counts and shares are approximate.", "A shell's centre is the mean energy of the middle 80% of its filled states, over all its element's atoms, and its marks are the means around their 10% and 90% points. Its count includes its share of the bonds, so a formally empty shell has one too.", "Energies are from the Fermi level, and states are counted down to −12 eV, or −17 for Ga 4s and Ga 4p. A shell may have gaps between its marks, so its centre is a mean and needn't be a level. Weight in a distant band can pull a mark far out, and the centre too.", "Densities of states are of both spins, and are converged to about 5%, except beside narrow peaks and in dips. Those at the Fermi level are averaged over about 0.1 eV, so beside a steep edge they take in its tail.", "The rest of the states lies in shells that aren't named, such as most elements' outer s, or in no orbital, as between the atoms. Most metals' empty p shells aren't projected on, so their neighbours' counts and shares take in part of that weight.", "These states are calculated without spin–orbit coupling, which would split Pt 5d.", "The remaining notes are on the crystal's structure and ground state.", "r²SCAN can give a metal moments that are too large, or that the real one lacks, and can choose the wrong order."], "values": {"filled_shells": {"Mn 3d": {"electrons_per_atom": 5.6, "centre_eV": -3.26, "lower_mark_eV": -5.2, "upper_mark_eV": -1.3}, "Pt 5d": {"electrons_per_atom": 9.1, "centre_eV": -3.88, "lower_mark_eV": -5.8, "upper_mark_eV": -1.7}, "Cu 3d": {"electrons_per_atom": 9.7, "centre_eV": -2.99, "lower_mark_eV": -4.6, "upper_mark_eV": -1.9}, "Ga 4s": {"electrons_per_atom": 1.3, "centre_eV": -7.64, "lower_mark_eV": -9.8, "upper_mark_eV": -2.2}, "Ga 4p": {"electrons_per_atom": 2.7, "centre_eV": -4.1, "lower_mark_eV": -7.1, "upper_mark_eV": -0.7}}, "states_at_the_fermi_level_per_eV_per_atom": 0.32, "mean_states_per_eV_per_atom_in_ranges_from_the_fermi_level": {"−1.5 to 0 eV": 0.44, "−0.3 to 0 eV": 0.35, "0 to 0.3 eV": 0.29, "0 to 1.5 eV": 0.5}, "shares_at_the_fermi_level_percent": {"Mn 3d": 29, "Ga 4p": 24, "Pt 5d": 18, "Cu 3d": 7, "Ga 4s": 4, "the rest": 17}, "states_at_the_fermi_level_per_eV_per_atom_of_its_element": {"Mn 3d": 0.37, "Pt 5d": 0.23, "Cu 3d": 0.094, "Ga 4s": 0.054, "Ga 4p": 0.31}}, "structure": {"cell": {"a": 6.042}, "sites": [["Mn", "4a", 0, 0, 0], ["Pt", "4b", 0.5, 0.5, 0.5], ["Cu", "4c", 0.25, 0.25, 0.25], ["Ga", "4d", 0.75, 0.75, 0.75]], "relaxed_in": "r²SCAN", "starting_structure": "a calculated one from the Open Quantum Materials Database"}, "ground_state": {"method": "r²SCAN", "program": "our DFT code", "energy_above_hull_meV_per_atom": 86, "magnetic_order": "ferromagnetic"}, "notes_on_the_results": {"notes": ["Within 1.5 eV of the Fermi level the density of states, per eV and atom and averaged over about 0.1 eV, is highest (1.09) at +1.40 eV. Within 1.5 eV of the Fermi level it is lowest (0.24) at +0.55 eV."]}, "run_times": {"this_property": ["Our DFT code, r²SCAN single point with density of states (4 atoms, 10×10×10 k-mesh, 19×19×19 k-mesh for the density of states, spin-polarised): 66 s on 4 vCPUs (Intel Xeon)."]}}